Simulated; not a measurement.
{"formula": "InGaS2", "space_group": "I4/mcm", "property": "lattice thermal conductivity", "of": {"temperature_K": 300}, "method": {"name": "the phonons' Boltzmann equation with three-phonon, four-phonon and isotope scattering but none by electrons, and wave-like tunnelling between branches, on forces from r²SCAN", "program": "The DFT code, phono3py 4.13 and FourPhonon 1.3, with our own scripts for the force constants", "known_error": "In our test of r²SCAN near 300 K on 7 crystals with such strongly damped phonons, it was typically a factor of 1.4 from the measured value, and mostly too low. None of those was a metal or a magnet, or held hydrogen."}, "notes": ["The crystal is taken as perfectly ordered, and any mixing of its elements on one kind of site, as in a solid solution, would usually lower the conductivity, and greatly if their masses differ widely.", "The conductivity is a mean over directions, for the perfect lattice as it is at 0 K, whether or not that survives to this temperature.", "The force constants were fitted to the forces in 90 randomly displaced supercells, without the long-range forces of Born charges, which need a gap.", "In r²SCAN the crystal has no gap, or one of under 0.1 eV. Heat that electrons carry, which is most of a good metal's, is left out, and so is their scattering of phonons. In our test, InAs, InSb and black phosphorus, whose calculated gaps are under 0.1 eV, came within 13% of their measured conductivities. Cu, TiC and θ-TaN came within 15% of the lattice's part in published calculations that have that scattering, but W was 4 times as high. Al was about 2 to 3.5 times as high as published even without it. TiN, HfN, TaC and NbC, which were checked for their high values, were 4 to 9 times as high as published lattice parts.", "The strongest bonds set the cubic forces' share, which says little of a loosely held atom.", "The carriers' medians are weighted by the heat that each mode carries, and that of the free path needn't be the product of the other two. These medians follow whichever modes still carry the heat, so more scattering can raise them.", "The carriers' speed along a direction is only its part that way, and the figures that name no direction are of the mean.", "Branches are counted from the lowest at each wavevector.", "The phonons' mesh has 1,078 wavevectors, and a listed mode's share of the heat is that of all its equivalent wavevectors together. The modes nearest Γ also stand for the longer waves that the mesh misses, so their shares, and those of the lowest frequencies, depend on the mesh. The four-phonon rates are sampled at random, so the lifetime and share of a mode that is scattered mostly that way can be far off.", "Tunnelling between branches is in the conductivity, and is left out of the shares of the heat and of the medians.", "The heat capacity and the diffusivity too are the vibrations' alone.", "The supercells' electrons are smeared by 0.2 eV, which weakens any anomaly that comes from the Fermi surface.", "Wavevectors q are in the reciprocal axes of the conventional cell."], "caution": "Some of these results are doubtful; see the notes after them.", "structure": {"cell": {"a": 7.892, "c": 5.907}, "sites": [["In", "4c", 0, 0, 0], ["Ga", "4b", 0, 0.5, 0.25], ["S", "8h", 0.156, 0.656, 0]], "relaxed_in": "r²SCAN", "starting_structure": "a calculated one from the Alexandria database"}, "values": {"conductivity_W_per_m_K": 2.2, "conductivity_by_axis_W_per_m_K": {"a": 0.87, "b": 0.87, "c": 4.9}, "isotopically_pure_conductivity_W_per_m_K": 2.2, "conductivity_in_100_nm_grains_W_per_m_K": 1.8, "conductivity_by_axis_within_one_100_nm_grain_W_per_m_K": {"a": 0.6, "b": 0.6, "c": 4.2}, "frequency_below_which_heat_is_carried_in_100_nm_grains_cm-1": {"50%": 102, "90%": 185}, "percent_of_heat_by_the_lowest_three_branches_in_100_nm_grains": 29, "lattice_thermal_diffusivity_mm2_per_s": 1.3, "isochoric_heat_capacity_MJ_per_m3_K": 1.65, "heat_carriers": {"median_free_path_nm": 7.1, "median_speed_km_per_s": 2.8, "median_lifetime_ps": 2.1, "percent_of_heat_capacity_that_carries_half_the_heat": 3.2}, "heat_carriers_along_the_best_direction": {"median_speed_km_per_s": 3.1, "median_lifetime_ps": 2.0, "percent_of_heat_capacity_that_carries_half_the_heat": 3.3}, "heat_carriers_along_the_worst_direction": {"median_speed_km_per_s": 1.5, "median_lifetime_ps": 9.9, "percent_of_heat_capacity_that_carries_half_the_heat": 0.14}, "frequency_below_which_heat_is_carried_cm-1": {"50%": 77, "90%": 180}, "percent_of_heat_by_frequency_cm-1": {"0 to 25": 18, "25 to 50": 18, "50 to 75": 11, "75 to 100": 9, "100 to 125": 15, "125 to 150": 9, "150 to 175": 9, "175 to 200": 5, "200 to 225": 2, "over 225": 4}, "percent_of_heat_by_branch": {"1": 9, "2": 20, "3": 11, "4": 3, "5": 5, "6": 4, "7 to 24": 49}, "modes_that_carry_the_most_heat": [{"branch": 2, "at": "q = (1/7, 0, 0)", "equivalent_wavevectors": 4, "frequency_cm-1": 14, "speed_km_per_s": 2.2, "lifetime_ps": 150, "percent_of_heat": 5.9}, {"branch": 3, "at": "q = (1/7, 0, 1/11)", "equivalent_wavevectors": 8, "frequency_cm-1": 32, "speed_km_per_s": 3.9, "lifetime_ps": 14, "percent_of_heat": 2.7}, {"branch": 2, "at": "q = (1/7, 1/7, 0)", "equivalent_wavevectors": 4, "frequency_cm-1": 19, "speed_km_per_s": 2.0, "lifetime_ps": 93, "percent_of_heat": 2.4}, {"branch": 1, "at": "q = (0, 0, 1/11)", "equivalent_wavevectors": 2, "frequency_cm-1": 12, "speed_km_per_s": 2.3, "lifetime_ps": 120, "percent_of_heat": 2.1}, {"branch": 2, "at": "q = (0, 0, 1/11)", "equivalent_wavevectors": 2, "frequency_cm-1": 12, "speed_km_per_s": 2.3, "lifetime_ps": 120, "percent_of_heat": 2.1}, {"branch": 3, "at": "q = (0, 0, 1/11)", "equivalent_wavevectors": 2, "frequency_cm-1": 26, "speed_km_per_s": 4.9, "lifetime_ps": 23, "percent_of_heat": 1.8}, {"branch": 2, "at": "q = (2/7, 1/7, 1/11)", "equivalent_wavevectors": 16, "frequency_cm-1": 35, "speed_km_per_s": 2.7, "lifetime_ps": 9.4, "percent_of_heat": 1.3}, {"branch": 1, "at": "q = (1/7, 0, 1/11)", "equivalent_wavevectors": 8, "frequency_cm-1": 16, "speed_km_per_s": 2.1, "lifetime_ps": 24, "percent_of_heat": 1.3}], "heat_capacity_weighted_anharmonic_linewidth_percent_of_frequency": 6.4, "that_linewidth_without_four_phonon_scattering_percent": 3.4, "cubic_forces_at_classical_thermal_displacements_percent_of_harmonic": 18, "four_phonon_percent_of_heat_carrying_phonons_scattering": 29, "tunnelling_percent_of_conductivity": 8}, "ground_state": {"method": "r²SCAN", "program": "dft", "energy_above_hull_meV_per_atom": 19, "magnetic_order": "none"}, "notes_on_the_results": {"notes": ["The conductivity would be 81% higher without four-phonon scattering, and 2% lower in the relaxation-time approximation. The rise without four-phonon scattering is more than those collisions' share suggests, partly since it rests on modes with little other scattering, which are sampled coarsely.", "Our own correction for the longest sound waves, which phono3py's mesh samples poorly, gives 8% of the conductivity.", "The grains' walls are taken to scatter every phonon. The conductivity in grains includes 0.17 W/(m K) of tunnelling, which was calculated again with the walls' scattering added to the modes' widths. The values by axis within one grain include tunnelling.", "Tunnelling isn't calculated again for the mean values without four-phonon scattering and with one isotope of each element, but is held at 0.17 W/(m K).", "By the fitted force constants, the lowest optical mode at Γ is 48 cm⁻¹, moving the atoms mostly along c, with 54% of its kinetic energy on In, 26% on Ga and 21% on S; and the lowest mode of the waves that double the cell, at q = (1/2, 1/2, 0), is 24 cm⁻¹, moving the atoms mostly perpendicular to c, with 90% of its kinetic energy on In and 10% on S. Under 40 cm⁻¹ the fit can be off by tens of cm⁻¹, and can hide a weak instability. A mode can be low because its atoms are heavy, so these shares needn't show which atom is held most loosely. But a separate calculation by frozen waves gave 11 cm⁻¹ for the lowest mode of the waves that double the cell. So at least one of the two calculations is off there, and the conductivity may be too.", "At 300 K its phonons are strongly damped. Heat then also shifts their frequencies, which is left out, and can change the value by a third or more.", "In its harmonic spectrum, by frozen waves, a mode at Γ or on the zone's boundary is too soft, beside the calculation's noise, to be sure of its frequency or that it's real."]}, "run_times": {"this_property": ["Drawing of randomly displaced supercells: 1 s on 4 vCPUs (AMD EPYC).", "r²SCAN single point, 94 runs: from 9 s (24 atoms, 36 k-points) to 37 s (40 atoms, 4×4×4 k-mesh) on 16 vCPUs (AMD EPYC), summing to 26 min.", "phono3py and FourPhonon, phonon Boltzmann transport with three-phonon scattering and randomly sampled four-phonon processes, after a fit of force constants to given forces (8 atoms, 1,078 three-phonon q-points): 2.1 min on 16 vCPUs (AMD EPYC).", "Together these used 7.6 vCPU-hours."]}}